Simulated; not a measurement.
{"formula": "Ca2Pd5Zn2Bi", "space_group": "P4/mbm", "property": "electric field gradients and quadrupole couplings", "method": {"name": "r²SCAN", "program": "our DFT code", "known_error": "In our tests on 74 crystals, 83 quadrupole couplings of various elements lay typically 10% from the measured ones, and within 25% four times in five, though small ones can be far off."}, "notes": ["The gradients are for atoms at rest. Vzz is the tensor's principal value of largest size. A coupling is the size of eQVzz/h, for the isotope's tabulated quadrupole moment Q (Stone, IAEA, INDC(NDS)-0833, 2021, and for Bi arXiv:2503.19488). A site's number counts its element's sites in the structure's order. The gradients are calculated with harder PAW data than usual, which can change the gradients at elements other than Bi by about a tenth.", "Spin–orbit coupling is left out, which can move the gradients at and beside Bi. In our tests it moved some heavy elements' by next to nothing, and Bi's in Bi₂Se₃ by over half."], "caution": "Some of these results are doubtful; see the notes after them.", "values": {"sites": {"Ca": {"Vzz_1e21_V_per_m2": -1.48, "asymmetry": 0.07, "isotope": "43Ca", "quadrupole_coupling_size_MHz": 1.46, "highest_NQR_line_MHz": 0.312}, "Pd1": {"Vzz_1e21_V_per_m2": -8.74, "asymmetry": 0.61, "isotope": "105Pd", "quadrupole_coupling_size_MHz": 139, "highest_NQR_line_MHz": 39.3}, "Pd2": {"Vzz_1e21_V_per_m2": -6.81, "asymmetry": 0.25, "isotope": "105Pd", "quadrupole_coupling_size_MHz": 109, "highest_NQR_line_MHz": 32.2}, "Zn": {"Vzz_1e21_V_per_m2": -6.99, "asymmetry": 0.18, "isotope": "67Zn", "quadrupole_coupling_size_MHz": 20.6, "highest_NQR_line_MHz": 6.15}, "Bi": {"Vzz_1e21_V_per_m2": 21.9, "asymmetry": 0.0, "Vzz_axis": "along c", "isotope": "209Bi", "quadrupole_coupling_size_MHz": 223, "highest_NQR_line_MHz": 37.2}}}, "structure": {"cell": {"a": 9.87, "c": 3.786}, "sites": [["Ca", "4g", 0.1778, 0.6778, 0], ["Pd", "2c", 0, 0.5, 0.5], ["Pd", "8j", 0.0699, 0.2148, 0.5], ["Zn", "4g", 0.3826, 0.8826, 0], ["Bi", "2a", 0, 0, 0]], "relaxed_in": "r²SCAN", "starting_structure": "a calculated one from the Alexandria database"}, "ground_state": {"method": "r²SCAN", "program": "our DFT code", "energy_above_hull_meV_per_atom": 48, "magnetic_order": "none"}, "notes_on_the_results": {"notes": ["By Löwdin's projections, Bi's p orbital along the axis of Vzz holds 1.07 electrons, and the two across it 1.24 each on average. These counts move charge from anions to cations, so they compare only between sites with like neighbours, and to about 0.03 electron. In our tests an imbalance of under 0.2 electron followed the gradient poorly.", "The gradient at Pd1 and Pd2 is what is left of large parts that cancel. In our repeats of gradients over 0.3 × 10²¹ V/m² that passed our other checks, our DFT code's and VASP's sizes differed by over a quarter at 3 of 36 sites of Pd and 12 of 55 of Pt.", "At Ca, Pd1, Pd2 and Zn, a coarser mesh of k-points may change the gradient by up to a quarter, or by 0.04 × 10²¹ V/m² where it is small."]}, "run_times": {"this_property": ["Our DFT code, r²SCAN single point with electric field gradients, 2 runs (20 atoms, 800 eV cutoff): 63 s (252 k-points) and 1.7 min (500 k-points) on 16 vCPUs (Intel Xeon).", "Our DFT code, r²SCAN single point (20 atoms, 252 k-points): 36 s on 16 vCPUs (Intel Xeon).", "Together these used 54 vCPU-minutes."]}}